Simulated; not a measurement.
{"formula": "CsNaSr2Cl6", "space_group": "R3", "property": "electric field gradients and quadrupole couplings", "method": {"name": "r²SCAN+rVV10", "program": "dft", "known_error": "In our tests on 74 crystals, 83 quadrupole couplings of various elements lay typically 10% from the measured ones, and within 25% four times in five, though small ones can be far off."}, "notes": ["The gradients are for atoms at rest. Vzz is the tensor's principal value of largest size. A coupling is the size of eQVzz/h, for the isotope's tabulated quadrupole moment Q (Stone, IAEA, INDC(NDS)-0833, 2021). A site's number counts its element's sites in the structure's order.", "The remaining notes are on the crystal's structure and ground state.", "The gap of a halide in r²SCAN+rVV10 is typically 25 to 35% too narrow, by our tests."], "values": {"sites": {"Cs": {"Vzz_1e21_V_per_m2": 7.35, "asymmetry": 0.0, "isotope": "133Cs", "quadrupole_coupling_size_MHz": 0.61, "highest_NQR_line_MHz": 0.131}, "Na": {"Vzz_1e21_V_per_m2": 0.055, "asymmetry": 0.0, "isotope": "23Na", "quadrupole_coupling_size_MHz": 0.137, "highest_NQR_line_MHz": 0.069}, "Sr1": {"Vzz_1e21_V_per_m2": -0.46, "asymmetry": 0.0, "isotope": "87Sr", "quadrupole_coupling_size_MHz": 3.36, "highest_NQR_line_MHz": 0.56}, "Sr2": {"Vzz_1e21_V_per_m2": 0.71, "asymmetry": 0.0, "isotope": "87Sr", "quadrupole_coupling_size_MHz": 5.26, "highest_NQR_line_MHz": 0.877}, "Cl1": {"Vzz_1e21_V_per_m2": -1.85, "asymmetry": 0.49, "Vzz_axis": "at 84° to its shortest bond (to Sr)", "isotope": "35Cl", "quadrupole_coupling_size_MHz": 3.65, "highest_NQR_line_MHz": 1.9}, "Cl2": {"Vzz_1e21_V_per_m2": 2.66, "asymmetry": 0.06, "Vzz_axis": "towards a neighbouring Sr", "isotope": "35Cl", "quadrupole_coupling_size_MHz": 5.26, "highest_NQR_line_MHz": 2.63}}}, "structure": {"cell": {"a": 7.534, "c": 19.682}, "sites": [["Cs", "3a", 0, 0, 0], ["Na", "3a", 0, 0, 0.4593], ["Sr", "3a", 0, 0, 0.2577], ["Sr", "3a", 0, 0, 0.7717], ["Cl", "9b", 0.0083, 0.3536, 0.52], ["Cl", "9b", 0.0202, 0.5719, 0.0247]], "relaxed_in": "r²SCAN+rVV10", "starting_structure": "a calculated one from the Alexandria database"}, "ground_state": {"method": "r²SCAN+rVV10", "program": "dft", "energy_above_hull_meV_per_atom": 79, "magnetic_order": "none"}, "notes_on_the_results": {"notes": ["By Löwdin's projections, Cl1's p orbital along the axis of Vzz holds 1.87 electrons, and the two across it 1.85 each on average; Cl2's p orbital along the axis of Vzz holds 1.81 electrons, and the two across it 1.86 each on average. These counts move charge from anions to cations, so they compare only between sites with like neighbours, and to about 0.03 electron. In our tests an imbalance of under 0.2 electron followed the gradient poorly."]}, "run_times": {"this_property": ["r²SCAN+rVV10 single point with electric field gradients (10 atoms, 5×5×5 k-mesh): 62 s on 4 vCPUs (Intel Xeon).", "r²SCAN+rVV10 single point (10 atoms, 5×5×5 k-mesh): 58 s on 4 vCPUs (Intel Xeon).", "Together these used 8.0 vCPU-minutes."]}}